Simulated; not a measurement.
{"formula": "AlS", "space_group": "C2/m", "property": "orbital make-up of the electronic states", "method": {"name": "r²SCAN+rVV10, with Löwdin's projections of the states", "program": "our DFT code", "known_error": "In our tests on 61 crystals, our DFT code and VASP agreed within 0.05 eV on a centre and 1 point on a share nine times in ten, but another choice of orbitals often changes a share by 10 to 60% of itself, and typically moves a centre by 0.1 eV, or by 0.3 for an early metal's d and 0.7 for a metal's p."}, "notes": ["Our DFT code projects the states on free atoms' orbitals, made orthogonal by Löwdin's method, and our own script averages over energy, so counts and shares are approximate.", "A shell's centre is the mean energy of the middle 80% of its filled states, over all its element's atoms, and its marks are the means around their 10% and 90% points. Its count includes its share of the bonds, so a formally empty shell has one too.", "Energies are from the valence-band top, and states are counted down to −17 eV. A shell may have gaps between its marks, so its centre is a mean and needn't be a level. Weight in a distant band can pull a mark far out, and the centre too.", "The shares of the highest filled and the lowest empty state are means over any states that are degenerate with them. Those within 0.3 eV can differ, since a flatter band nearby can outweigh that state.", "The rest of the states lies in shells that aren't named, such as most elements' outer s, or in no orbital, as between the atoms.", "The remaining notes are on the crystal's structure and ground state.", "The gap in r²SCAN+rVV10 is typically 20 to 30% too narrow, by our tests."], "caution": "The crystal's structure or ground state is in some doubt; see the notes after the results.", "values": {"filled_shells": {"Al 3p": {"electrons_per_atom": 1.7, "centre_eV": null, "lower_mark_eV": null, "upper_mark_eV": -1.3}, "S 3p": {"electrons_per_atom": 4.7, "centre_eV": -4.1, "lower_mark_eV": -6.5, "upper_mark_eV": -2.2}}, "shares_within_0.3_eV_of_the_valence_band_top_percent": {"S 3p": 42, "Al 3p": 30, "the rest": 28}, "shares_within_0.3_eV_of_the_conduction_band_bottom_percent": {"Al 3p": 56, "S 3p": 15, "the rest": 30}, "shares_of_the_highest_filled_state_percent": {"S 3p": 44, "Al 3p": 26, "the rest": 29}, "shares_of_the_lowest_empty_state_percent": {"Al 3p": 56, "S 3p": 14, "the rest": 31}}, "structure": {"cell": {"a": 16.025, "b": 3.6, "c": 9.555, "beta": 106.66}, "sites": [["Al", "4i", 0.0748, 0, 0.0961], ["Al", "4i", 0.2365, 0, 0.7065], ["Al", "4i", 0.3471, 0, 0.5618], ["S", "4i", 0.064, 0, 0.3333], ["S", "4i", 0.3555, 0, 0.3229], ["S", "4i", 0.3383, 0, 0.9316]], "relaxed_in": "r²SCAN+rVV10", "starting_structure": "a calculated one from the Alexandria database"}, "ground_state": {"method": "r²SCAN+rVV10", "program": "our DFT code", "energy_above_hull_meV_per_atom": 81, "magnetic_order": "none"}, "notes_on_the_results": {"notes": ["Part of Al 3p lies far down, among the s bands, which pull its lower mark down to −14.2 eV, and can pull its centre too, which comes out at −5.69 eV, so neither is given as a value.", "The remaining notes are on the crystal's structure and ground state.", "Another structure of this formula, one built by analogy with a form of GaS, in space group P6_3/mmc, lies 41 meV per atom below the crystal."]}, "run_times": {"this_property": ["Our DFT code, r²SCAN+rVV10 single point with density of states (12 atoms, 147 k-points, 1,536-point k-mesh for the density of states): 20 s on 16 vCPUs (AMD EPYC)."]}}